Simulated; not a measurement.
{"material": "amorphous Nb₀.₅Y₀.₅O₁.₇₁N₀.₁₉ on AlGaAs₂", "family": "amorphous insulators on silicon, germanium and other cubic channels", "design": {"channel": "AlGaAs2", "host": "Y", "guest": "Nb", "share": 0.5, "nitrogen": 0.1}, "what": "one periodic stack of amorphous Nb₀.₅Y₀.₅O₁.₇₁N₀.₁₉ and AlGaAs₂(001), with two interfaces", "formula": "Al24Ga24Nb22Y22As40N10O85", "method": "A stack is periodic, with two abrupt interfaces on AlGaAs₂(001), and has no native oxide, interlayer, hydrogen or fixed charge. Both of the channel's faces end in Al and Ga. The insulator has just enough extra anions to take the electrons of the faces' cut bonds. The channel is an unstrained, ordered cell of eight atoms, and not a random alloy. The insulator was melted and quenched between the faces by the learned potential PET-MAD, with every mass set to 25 u, under restraints that keep the channel whole, its back bonds free of anions, the anions apart and the film unpolarised. Then r²SCAN relaxed it for up to about eight steps at one k-point, with the channel's inner planes held, and lined up the two sides by the potentials at their atoms. The insulator's edges are medians over 6 cells of the glass alone, which PET-MAD quenched and r²SCAN relaxed. They are from PBE0 with 1/ε∞ of exact exchange, in one snapshot of PET-MAD's zero-point and 300 K vibrations. The channel's edges are HSE06's at r²SCAN's lattice, with the valence edge raised as spin–orbit coupling raises r²SCAN's. The code is our DFT code, but for the channel's lattice and spin–orbit shift and the glass's ε∞, which are VASP's.", "check_against_measurements": {"summary": "This method failed its check, against internal photoemission from one group on 12 channels and photoemission from seven groups on silicon. Between channels, a change in the insulator's conduction edge over the channel's valence edge was 0.68 eV off (root mean square), where 0.5 was allowed and predicting no change gives 0.70. A change of insulator was 0.69 eV off for electrons, against 0.64, and 0.87 for holes, against 0.92. Without silica, both were about twice as far off as predicting no change. Against internal photoemission, the conduction edges of insulators other than silica lay 0.5 eV too low on silicon, on average, and 0.5 eV too high on germanium. Barriers for holes were 0.7 eV too high on average, and Al₂O₃'s and HfO₂'s on silicon 0.9 to 2.3 eV too high. Nine of the alloy channels weren't compared, SiGe among them. The channel's gap, which the barrier for electrons subtracts, is unchecked, as are the density, the permittivity and the bonds.", "properties": {}}, "caveats": ["The potential feels no long-range field, and it sets where the ions near the interface end up, and so the interface's dipole. Melting eight pairs again in r²SCAN moved their mean barriers by up to 0.7 eV, and the standard errors leave that out.", "A stack has a gap if r²SCAN gives it over 0.3 eV at its one k-point. The others are averaged in, and the mean is unsound if they are the majority.", "By our own rule, a cell is partly crystallised if its cations' strongest Bragg peak is over half a perfect crystal's. Glassy ones have 0.15 to 0.4 of it, and some lie between.", "The hybrid's gaps of these glasses can miss those of real films by about 2 eV either way. Silica's is 9.9 eV against a measured 8.9 (Afanas'ev and Stesmans, 2000)."], "this_stack": {"electron_barrier_ev": 0.492, "hole_barrier_ev": 2.373, "r2scan_gap_at_one_k_point_ev": 2.063}, "mean_of_all_stacks": {"electron_barrier_ev": 0.143, "hole_barrier_ev": 2.723, "percent_with_a_gap": 100.0}, "partly_crystallised": false, "strongest_bragg_peak_of_the_cations": 0.333, "mean_atom_of_the_channel_faces": {"bonds_to_insulator_anions": 1.938, "bonds_to_insulator_cations": 0.125, "bonds_along_the_face": 0.0, "share_with_under_four_bonds": 0.062}, "largest_force_left_ev_angstrom": 0.352, "quench_ps": 13.8, "structure_from_learned_potential": {"lattice_angstrom": [[11.347, 0.0, 0.0], [0.0, 11.347, 0.0], [0.0, 0.0, 32.372]], "sites_fractional": [["Al", 0.0509, 0.0328, 0.4458], ["Ga", 0.2463, 0.2427, 0.4306], ["Al", 0.0034, 0.4804, 0.4496], ["Ga", 0.3108, 0.7799, 0.4451], ["Al", 0.492, 0.0047, 0.4386], ["Ga", 0.7806, 0.273, 0.4402], ["Al", 0.5368, 0.5307, 0.4341], ["Ga", 0.7422, 0.7344, 0.4247], ["As", 0.1247, 0.3839, 0.3947], ["As", 0.3801, 0.1248, 0.39], ["As", 0.1441, 0.8786, 0.4018], ["As", 0.3839, 0.6306, 0.3955], ["As", 0.636, 0.3761, 0.3932], ["As", 0.8878, 0.122, 0.4006], ["As", 0.6233, 0.8855, 0.3926], ["As", 0.8979, 0.6187, 0.3958], ["Al", 0.0007, 0.2519, 0.3521], ["Ga", 0.2501, 0.9976, 0.3501], ["Al", 0.0112, 0.7563, 0.3536], ["Ga", 0.252, 0.505, 0.3512], ["Al", 0.5066, 0.2551, 0.3495], ["Ga", 0.7565, 0.0065, 0.3519], ["Al", 0.5033, 0.7554, 0.3495], ["Ga", 0.7606, 0.5048, 0.3503], ["As", 0.1246, 0.125, 0.3067], ["As", 0.3754, 0.375, 0.3067], ["As", 0.1246, 0.625, 0.3067], ["As", 0.3754, 0.875, 0.3067], ["As", 0.6246, 0.125, 0.3067], ["As", 0.8754, 0.375, 0.3067], ["As", 0.6246, 0.625, 0.3067], ["As", 0.8754, 0.875, 0.3067], ["Al", 0.0, 0.0, 0.2629], ["Ga", 0.25, 0.25, 0.2629], ["Al", 0.0, 0.5, 0.2629], ["Ga", 0.25, 0.75, 0.2629], ["Al", 0.5, 0.0, 0.2629], ["Ga", 0.75, 0.25, 0.2629], ["Al", 0.5, 0.5, 0.2629], ["Ga", 0.75, 0.75, 0.2629], ["As", 0.1246, 0.375, 0.2191], ["As", 0.3754, 0.125, 0.2191], ["As", 0.1246, 0.875, 0.2191], ["As", 0.3754, 0.625, 0.2191], ["As", 0.6246, 0.375, 0.2191], ["As", 0.8754, 0.125, 0.2191], ["As", 0.6246, 0.875, 0.2191], ["As", 0.8754, 0.625, 0.2191], ["Al", 0.0, 0.25, 0.1753], ["Ga", 0.25, 0.0, 0.1753], ["Al", 0.0, 0.75, 0.1753], ["Ga", 0.25, 0.5, 0.1753], ["Al", 0.5, 0.25, 0.1753], ["Ga", 0.75, 0.0, 0.1753], ["Al", 0.5, 0.75, 0.1753], ["Ga", 0.75, 0.5, 0.1753], ["As", 0.1246, 0.125, 0.1314], ["As", 0.3754, 0.375, 0.1314], ["As", 0.1246, 0.625, 0.1314], ["As", 0.3754, 0.875, 0.1314], ["As", 0.6246, 0.125, 0.1314], ["As", 0.8754, 0.375, 0.1314], ["As", 0.6246, 0.625, 0.1314], ["As", 0.8754, 0.875, 0.1314], ["Al", 0.9915, 0.0069, 0.0858], ["Ga", 0.2488, 0.2519, 0.0864], ["Al", 0.9989, 0.5027, 0.086], ["Ga", 0.2454, 0.7553, 0.0871], ["Al", 0.4936, 0.0048, 0.0843], ["Ga", 0.7539, 0.2429, 0.0864], ["Al", 0.4971, 0.503, 0.0891], ["Ga", 0.7474, 0.7532, 0.087], ["As", 0.1222, 0.3767, 0.0416], ["As", 0.3692, 0.1327, 0.0391], ["As", 0.1212, 0.8872, 0.0432], ["As", 0.3791, 0.6344, 0.0457], ["As", 0.62, 0.3686, 0.0477], ["As", 0.863, 0.1183, 0.037], ["As", 0.6206, 0.8742, 0.0401], ["As", 0.8739, 0.6308, 0.0413], ["Al", 0.0005, 0.2432, 0.9967], ["Ga", 0.2099, 0.0425, 0.9958], ["Al", 0.9791, 0.785, 0.9995], ["Ga", 0.2813, 0.4782, 0.0045], ["Al", 0.4906, 0.2713, 0.9971], ["Ga", 0.7508, 0.9624, 0.9882], ["Al", 0.5219, 0.7319, 0.9949], ["Ga", 0.7047, 0.53, 0.0117], ["O", 0.1181, 0.2606, 0.6411], ["Y", 0.4243, 0.345, 0.5966], ["O", 0.3181, 0.3775, 0.6526], ["O", 0.85, 0.0787, 0.5351], ["O", 0.0789, 0.9391, 0.7863], ["O", 0.6655, 0.6585, 0.8004], ["Y", 0.2992, 0.5348, 0.5215], ["Nb", 0.8256, 0.4534, 0.6027], ["O", 0.5024, 0.9725, 0.6692], ["Nb", 0.1638, 0.7702, 0.6129], ["N", 0.8883, 0.5457, 0.7854], ["O", 0.6635, 0.969, 0.9389], ["O", 0.819, 0.0474, 0.7742], ["O", 0.4169, 0.896, 0.4655], ["O", 0.4535, 0.7529, 0.945], ["O", 0.5937, 0.2248, 0.6881], ["O", 0.7406, 0.7203, 0.8951], ["O", 0.8174, 0.0794, 0.6772], ["O", 0.4536, 0.5219, 0.8893], ["O", 0.1998, 0.4289, 0.8624], ["O", 0.8345, 0.5287, 0.7057], ["O", 0.2763, 0.2082, 0.8937], ["O", 0.2761, 0.2622, 0.8053], ["Nb", 0.2914, 0.3784, 0.7646], ["O", 0.0293, 0.0351, 0.7103], ["O", 0.4731, 0.9782, 0.5729], ["Y", 0.9265, 0.7655, 0.9081], ["O", 0.4522, 0.5309, 0.5672], ["Y", 0.5904, 0.8358, 0.8967], ["Y", 0.1503, 0.4723, 0.6191], ["O", 0.5138, 0.4504, 0.481], ["O", 0.5303, 0.1144, 0.4742], ["O", 0.8888, 0.8291, 0.5522], ["O", 0.2866, 0.0784, 0.6925], ["O", 0.6484, 0.6224, 0.4531], ["O", 0.755, 0.1378, 0.8871], ["O", 0.3981, 0.2835, 0.7297], ["Nb", 0.9887, 0.0006, 0.5454], ["O", 0.3471, 0.9691, 0.7662], ["O", 0.1022, 0.1479, 0.9767], ["Y", 0.5153, 0.4253, 0.7012], ["Nb", 0.239, 0.2405, 0.675], ["N", 0.5972, 0.596, 0.976], ["Nb", 0.4836, 0.2777, 0.4876], ["O", 0.2859, 0.5821, 0.9564], ["O", 0.6458, 0.9109, 0.5195], ["O", 0.6614, 0.1438, 0.6041], ["Y", 0.1915, 0.9222, 0.7272], ["O", 0.6889, 0.2729, 0.4889], ["Nb", 0.4517, 0.5389, 0.9459], ["O", 0.0652, 0.5089, 0.6782], ["O", 0.8435, 0.8423, 0.6628], ["Y", 0.2359, 0.5899, 0.8336], ["O", 0.3014, 0.8786, 0.6234], ["Y", 0.4698, 0.0937, 0.7293], ["N", 0.8266, 0.7705, 0.7552], ["Nb", 0.2231, 0.6253, 0.7088], ["N", 0.3089, 0.7597, 0.7158], ["Y", 0.1432, 0.2793, 0.5192], ["O", 0.5022, 0.2485, 0.5426], ["Nb", 0.1241, 0.8728, 0.8375], ["O", 0.3459, 0.5116, 0.7203], ["O", 0.7728, 0.5975, 0.6239], ["O", 0.5756, 0.1919, 0.962], ["Y", 0.8604, 0.0503, 0.843], ["O", 0.1383, 0.7292, 0.8016], ["O", 0.0971, 0.1212, 0.549], ["O", 0.3622, 0.1659, 0.6218], ["O", 0.0882, 0.8553, 0.6609], ["N", 0.7044, 0.4442, 0.5663], ["Nb", 0.6045, 0.1341, 0.9085], ["O", 0.1624, 0.4967, 0.7691], ["Y", 0.7211, 0.4763, 0.4993], ["Nb", 0.405, 0.007, 0.6239], ["O", 0.8704, 0.8608, 0.9712], ["N", 0.4111, 0.3964, 0.9744], ["O", 0.65, 0.4217, 0.7527], ["Y", 0.9974, 0.4291, 0.733], ["O", 0.5223, 0.089, 0.7959], ["O", 0.7301, 0.9075, 0.8346], ["Nb", 0.9619, 0.6953, 0.7812], ["O", 0.192, 0.7478, 0.8773], ["O", 0.6218, 0.6923, 0.5457], ["Y", 0.5014, 0.7785, 0.694], ["O", 0.8094, 0.8172, 0.468], ["Nb", 0.7641, 0.7814, 0.5207], ["O", 0.25, 0.3789, 0.5637], ["Nb", 0.8925, 0.4003, 0.9128], ["O", 0.378, 0.4708, 0.8039], ["Y", 0.1288, 0.2564, 0.8517], ["O", 0.5417, 0.256, 0.879], ["O", 0.962, 0.29, 0.8797], ["O", 0.5069, 0.8331, 0.8287], ["Y", 0.4746, 0.826, 0.5289], ["O", 0.127, 0.1618, 0.4599], ["O", 0.8129, 0.3253, 0.6416], ["Nb", 0.9469, 0.1227, 0.754], ["O", 0.114, 0.8488, 0.5662], ["Nb", 0.9439, 0.9641, 0.6609], ["O", 0.0599, 0.6917, 0.7274], ["O", 0.6002, 0.6204, 0.7136], ["O", 0.9325, 0.7306, 0.8384], ["Nb", 0.5872, 0.5843, 0.5974], ["N", 0.3197, 0.3008, 0.4812], ["O", 0.9619, 0.0115, 0.6083], ["O", 0.5343, 0.707, 0.6291], ["Nb", 0.4293, 0.9734, 0.818], ["O", 0.0011, 0.9341, 0.8722], ["N", 0.4788, 0.0196, 0.8841], ["Y", 0.3909, 0.3538, 0.8603], ["O", 0.1993, 0.6273, 0.5698], ["O", 0.5874, 0.8818, 0.7455], ["O", 0.9149, 0.3428, 0.9672], ["Nb", 0.7255, 0.5609, 0.7485], ["Nb", 0.7201, 0.1919, 0.6537], ["O", 0.0193, 0.6748, 0.6135], ["O", 0.164, 0.2997, 0.7248], ["O", 0.0206, 0.9552, 0.4905], ["Nb", 0.6912, 0.8242, 0.786], ["Y", 0.9263, 0.6705, 0.6724], ["O", 0.5563, 0.452, 0.6349], ["O", 0.7468, 0.4236, 0.891], ["O", 0.3333, 0.7086, 0.4968], ["O", 0.8394, 0.6224, 0.5164], ["N", 0.2616, 0.9761, 0.8483], ["N", 0.2684, 0.9656, 0.9477], ["Y", 0.013, 0.6502, 0.5447], ["O", 0.9389, 0.5544, 0.8995], ["O", 0.0587, 0.7335, 0.9573], ["O", 0.9014, 0.2627, 0.7324], ["Y", 0.7829, 0.5836, 0.852], ["O", 0.2384, 0.6377, 0.649], ["O", 0.9778, 0.4632, 0.577], ["O", 0.0963, 0.5083, 0.4929], ["Y", 0.242, 0.7656, 0.9416], ["Nb", 0.3151, 0.0475, 0.9003], ["O", 0.879, 0.3958, 0.4631], ["Y", 0.6597, 0.1036, 0.5353], ["O", 0.004, 0.1637, 0.8068]]}, "structure_after_r2scan": {"lattice_angstrom": [[11.347, 0.0, 0.0], [0.0, 11.347, 0.0], [0.0, 0.0, 32.372]], "sites_fractional": [["Al", 0.0393, 0.0191, 0.4472], ["Ga", 0.2356, 0.2332, 0.4321], ["Al", 0.9938, 0.4845, 0.4501], ["Ga", 0.3021, 0.7721, 0.4459], ["Al", 0.4845, 0.9977, 0.4387], ["Ga", 0.778, 0.2714, 0.4397], ["Al", 0.5311, 0.5206, 0.4333], ["Ga", 0.7306, 0.7298, 0.4277], ["As", 0.1198, 0.3811, 0.3968], ["As", 0.3741, 0.1224, 0.3908], ["As", 0.1398, 0.8729, 0.4022], ["As", 0.379, 0.626, 0.396], ["As", 0.6359, 0.3726, 0.3921], ["As", 0.8837, 0.1179, 0.401], ["As", 0.6186, 0.8817, 0.393], ["As", 0.8904, 0.6213, 0.3972], ["Al", 0.9984, 0.2492, 0.3526], ["Ga", 0.2465, 0.9942, 0.3502], ["Al", 0.0076, 0.754, 0.3535], ["Ga", 0.2485, 0.5007, 0.3516], ["Al", 0.503, 0.2517, 0.3498], ["Ga", 0.7531, 0.0033, 0.3519], ["Al", 0.4995, 0.7515, 0.3498], ["Ga", 0.7591, 0.5044, 0.3502], ["As", 0.1246, 0.125, 0.3067], ["As", 0.3754, 0.375, 0.3067], ["As", 0.1246, 0.625, 0.3067], ["As", 0.3754, 0.875, 0.3067], ["As", 0.6246, 0.125, 0.3067], ["As", 0.8754, 0.375, 0.3067], ["As", 0.6246, 0.625, 0.3067], ["As", 0.8754, 0.875, 0.3067], ["Al", 0.0, 0.0, 0.2629], ["Ga", 0.25, 0.25, 0.2629], ["Al", 0.0, 0.5, 0.2629], ["Ga", 0.25, 0.75, 0.2629], ["Al", 0.5, 0.0, 0.2629], ["Ga", 0.75, 0.25, 0.2629], ["Al", 0.5, 0.5, 0.2629], ["Ga", 0.75, 0.75, 0.2629], ["As", 0.1246, 0.375, 0.2191], ["As", 0.3754, 0.125, 0.2191], ["As", 0.1246, 0.875, 0.2191], ["As", 0.3754, 0.625, 0.2191], ["As", 0.6246, 0.375, 0.2191], ["As", 0.8754, 0.125, 0.2191], ["As", 0.6246, 0.875, 0.2191], ["As", 0.8754, 0.625, 0.2191], ["Al", 0.0, 0.25, 0.1753], ["Ga", 0.25, 0.0, 0.1753], ["Al", 0.0, 0.75, 0.1753], ["Ga", 0.25, 0.5, 0.1753], ["Al", 0.5, 0.25, 0.1753], ["Ga", 0.75, 0.0, 0.1753], ["Al", 0.5, 0.75, 0.1753], ["Ga", 0.75, 0.5, 0.1753], ["As", 0.1246, 0.125, 0.1314], ["As", 0.3754, 0.375, 0.1314], ["As", 0.1246, 0.625, 0.1314], ["As", 0.3754, 0.875, 0.1314], ["As", 0.6246, 0.125, 0.1314], ["As", 0.8754, 0.375, 0.1314], ["As", 0.6246, 0.625, 0.1314], ["As", 0.8754, 0.875, 0.1314], ["Al", 0.9932, 0.0036, 0.0856], ["Ga", 0.2511, 0.2506, 0.0862], ["Al", 0.0017, 0.5005, 0.0859], ["Ga", 0.2454, 0.7542, 0.0872], ["Al", 0.4941, 0.0046, 0.0845], ["Ga", 0.7559, 0.2403, 0.0869], ["Al", 0.4976, 0.5015, 0.0885], ["Ga", 0.7493, 0.7517, 0.087], ["As", 0.1262, 0.3748, 0.0411], ["As", 0.3705, 0.1311, 0.0385], ["As", 0.1222, 0.883, 0.0424], ["As", 0.374, 0.6299, 0.0453], ["As", 0.6208, 0.3632, 0.0481], ["As", 0.8623, 0.1128, 0.0377], ["As", 0.6193, 0.8715, 0.0413], ["As", 0.878, 0.6299, 0.0413], ["Al", 0.0036, 0.2366, 0.9994], ["Ga", 0.2109, 0.0362, 0.9953], ["Al", 0.9809, 0.7824, 0.9975], ["Ga", 0.2826, 0.475, 0.0011], ["Al", 0.4915, 0.2709, 0.9961], ["Ga", 0.747, 0.9577, 0.9882], ["Al", 0.5191, 0.7267, 0.9981], ["Ga", 0.7099, 0.5241, 0.0137], ["O", 0.0977, 0.2522, 0.6432], ["Y", 0.4037, 0.3337, 0.5962], ["O", 0.2986, 0.3714, 0.6534], ["O", 0.8578, 0.0765, 0.5405], ["O", 0.0912, 0.9228, 0.7857], ["O", 0.6309, 0.6305, 0.8047], ["Y", 0.2664, 0.5341, 0.5251], ["Nb", 0.7971, 0.4541, 0.6049], ["O", 0.4666, 0.9511, 0.6738], ["Nb", 0.1267, 0.7561, 0.6211], ["N", 0.8529, 0.5122, 0.791], ["O", 0.6603, 0.9663, 0.9392], ["O", 0.8196, 0.0338, 0.7762], ["O", 0.4073, 0.8897, 0.4655], ["O", 0.4518, 0.7452, 0.9478], ["O", 0.5686, 0.2125, 0.6852], ["O", 0.7069, 0.7057, 0.9031], ["O", 0.796, 0.0759, 0.6773], ["O", 0.4979, 0.5125, 0.8901], ["O", 0.2018, 0.4286, 0.865], ["O", 0.8106, 0.5113, 0.7088], ["O", 0.2799, 0.2099, 0.8973], ["O", 0.268, 0.2531, 0.8086], ["Nb", 0.2801, 0.365, 0.7674], ["O", 0.0128, 0.026, 0.7117], ["O", 0.4072, 0.9379, 0.5822], ["Y", 0.8966, 0.746, 0.9099], ["O", 0.4271, 0.5215, 0.5682], ["Y", 0.5732, 0.8363, 0.8991], ["Y", 0.1249, 0.4598, 0.6205], ["O", 0.5093, 0.434, 0.4787], ["O", 0.5269, 0.1063, 0.4744], ["O", 0.8701, 0.8258, 0.5552], ["O", 0.2708, 0.0763, 0.6939], ["O", 0.6384, 0.6139, 0.4543], ["O", 0.7551, 0.1284, 0.8864], ["O", 0.3809, 0.2728, 0.7305], ["Nb", 0.9862, 0.9794, 0.5491], ["O", 0.3385, 0.9561, 0.7652], ["O", 0.1027, 0.1424, 0.9771], ["Y", 0.4935, 0.4152, 0.7003], ["Nb", 0.2208, 0.2366, 0.6765], ["N", 0.598, 0.5923, 0.9801], ["Nb", 0.4736, 0.2662, 0.4886], ["O", 0.2904, 0.5756, 0.9519], ["O", 0.6255, 0.9136, 0.5283], ["O", 0.6489, 0.1326, 0.6021], ["Y", 0.1808, 0.9161, 0.7236], ["O", 0.6902, 0.2633, 0.4893], ["Nb", 0.4634, 0.5399, 0.9458], ["O", 0.049, 0.4978, 0.6808], ["O", 0.8074, 0.8359, 0.6677], ["Y", 0.2273, 0.5828, 0.8314], ["O", 0.2342, 0.8875, 0.6417], ["Y", 0.456, 0.0874, 0.7299], ["N", 0.7978, 0.7394, 0.7578], ["Nb", 0.1919, 0.6035, 0.7138], ["N", 0.2757, 0.7373, 0.7241], ["Y", 0.1408, 0.2437, 0.5224], ["O", 0.4956, 0.2414, 0.5437], ["Nb", 0.1239, 0.8635, 0.8381], ["O", 0.3224, 0.497, 0.7211], ["O", 0.7346, 0.5945, 0.6267], ["O", 0.5715, 0.1909, 0.9599], ["Y", 0.8502, 0.0274, 0.8443], ["O", 0.0862, 0.7067, 0.8143], ["O", 0.1088, 0.0868, 0.5539], ["O", 0.3409, 0.158, 0.6241], ["O", 0.0424, 0.8221, 0.6735], ["N", 0.6826, 0.4367, 0.5668], ["Nb", 0.603, 0.1324, 0.907], ["O", 0.1502, 0.4834, 0.7726], ["Y", 0.7114, 0.4675, 0.4995], ["Nb", 0.3583, 0.9942, 0.6324], ["O", 0.8649, 0.8543, 0.9716], ["N", 0.4155, 0.3965, 0.9729], ["O", 0.6241, 0.3952, 0.7526], ["Y", 0.9766, 0.4224, 0.7366], ["O", 0.5084, 0.0828, 0.7955], ["O", 0.712, 0.8929, 0.836], ["Nb", 0.9217, 0.6641, 0.7901], ["O", 0.2269, 0.749, 0.8718], ["O", 0.5952, 0.6922, 0.551], ["Y", 0.4729, 0.7576, 0.7006], ["O", 0.78, 0.8147, 0.4733], ["Nb", 0.7394, 0.7788, 0.5263], ["O", 0.2267, 0.3666, 0.565], ["Nb", 0.8839, 0.3903, 0.9183], ["O", 0.3707, 0.4618, 0.8044], ["Y", 0.1271, 0.2523, 0.857], ["O", 0.5413, 0.2478, 0.8742], ["O", 0.962, 0.2914, 0.8835], ["O", 0.4907, 0.8239, 0.8306], ["Y", 0.4505, 0.8235, 0.5305], ["O", 0.1183, 0.1465, 0.4613], ["O", 0.7889, 0.3211, 0.6428], ["Nb", 0.9472, 0.1131, 0.759], ["O", 0.097, 0.8272, 0.5693], ["Nb", 0.9147, 0.9526, 0.6657], ["O", 0.0254, 0.6483, 0.7374], ["O", 0.5744, 0.6, 0.7178], ["O", 0.8631, 0.7036, 0.843], ["Nb", 0.5594, 0.5792, 0.5999], ["N", 0.31, 0.2823, 0.4835], ["O", 0.9553, 0.9855, 0.6133], ["O", 0.4969, 0.6878, 0.6351], ["Nb", 0.4168, 0.9664, 0.8177], ["O", 0.9928, 0.903, 0.8706], ["N", 0.4766, 0.0169, 0.8844], ["Y", 0.3919, 0.356, 0.8638], ["O", 0.1688, 0.6122, 0.5752], ["O", 0.5702, 0.8557, 0.7499], ["O", 0.915, 0.3384, 0.9724], ["Nb", 0.7012, 0.534, 0.7527], ["Nb", 0.6989, 0.1855, 0.652], ["O", 0.9822, 0.6725, 0.6186], ["O", 0.1485, 0.2906, 0.7274], ["O", 0.0093, 0.9427, 0.4926], ["Nb", 0.6655, 0.7946, 0.7914], ["Y", 0.8955, 0.6687, 0.6812], ["O", 0.5344, 0.4376, 0.6344], ["O", 0.7307, 0.3954, 0.9026], ["O", 0.3159, 0.703, 0.4985], ["O", 0.8125, 0.6206, 0.5216], ["N", 0.2549, 0.9836, 0.8487], ["N", 0.2703, 0.9591, 0.947], ["Y", 0.9899, 0.6474, 0.5472], ["O", 0.9092, 0.5486, 0.9049], ["O", 0.0545, 0.7326, 0.9534], ["O", 0.893, 0.2509, 0.7392], ["Y", 0.7229, 0.559, 0.8632], ["O", 0.2099, 0.6331, 0.6522], ["O", 0.9512, 0.4632, 0.5808], ["O", 0.0762, 0.5283, 0.4939], ["Y", 0.2403, 0.7581, 0.939], ["Nb", 0.3155, 0.0469, 0.9006], ["O", 0.8726, 0.3952, 0.4634], ["Y", 0.6676, 0.1063, 0.5339], ["O", 0.0029, 0.1437, 0.8131]]}, "definitions": "The barrier for holes is the channel's valence edge less the insulator's, and that for electrons is the insulator's conduction edge less the channel's. By our own rule, the glass's valence edge passes over one filled level for every 20 anions, which in oxides usually puts it 0.2 to 0.7 eV under the highest, and with nitrogen can put it further. Its conduction edge passes over up to as many empty levels that are spread over fewer than ten atoms.", "run_times": ["r²SCAN and HSE06 on the channel's crystal in our DFT code (8 atoms): 41 s on 16 vCPUs (AMD EPYC).", "melt, quench and vibrations of the glass with PET-MAD, 6 runs (99 atoms): 1,656 to 3,267 s each on 4 vCPUs (AMD EPYC).", "r²SCAN relaxation of the glass in our DFT code, 6 runs (99 atoms): 288 to 817 s each on 16 vCPUs (AMD EPYC, Intel Xeon).", "levels of the glass in our DFT code, once with HSE06 and twice with dielectric-dependent PBE0, 6 runs (99 atoms): 209 to 540 s each on 16 vCPUs (AMD EPYC, Intel Xeon).", "melt and quench of the insulator on the channel with PET-MAD, 10 runs (227 atoms): 966 to 1,343 s each on 16 vCPUs (AMD EPYC).", "r²SCAN relaxation of the stack in our DFT code, 10 runs (227 atoms): 185 to 435 s each on 16 vCPUs (AMD EPYC, Intel Xeon)."]}